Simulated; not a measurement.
{"formula": "CuInTeS", "space_group": "Cc", "property": "lattice thermal conductivity", "of": {"temperature_K": 300}, "method": {"name": "the phonons' Boltzmann equation with three-phonon, four-phonon and isotope scattering, and wave-like tunnelling between branches, on forces from r²SCAN+rVV10", "program": "The DFT code, phono3py 4.13 and FourPhonon 1.3, with our own scripts for the force constants", "known_error": "In our test of r²SCAN near 300 K on 44 crystals that are bonded in three dimensions, it lay typically 13% above single crystals' measured values and 50% above polycrystals', and one in ten was off by a factor of 2."}, "notes": ["Te and S are ordered here on sites with like surroundings, over which a real sample may mix them at random. The conductivity is the ordered model's. Scattering by disorder is left out, so the disordered alloy's may be several times lower, above all where it mixes unlike masses.", "The conductivity is a mean over directions, for the perfect lattice as it is at 0 K, whether or not that survives to this temperature.", "The force constants were fitted to the forces in 178 randomly displaced supercells, with Born charges found by perturbation theory with r²SCAN.", "The strongest bonds set the cubic forces' share, which says little of a loosely held atom.", "The carriers' medians are weighted by the heat that each mode carries, and that of the free path needn't be the product of the other two. These medians follow whichever modes still carry the heat, so more scattering can raise them.", "Branches are counted from the lowest at each wavevector.", "The phonons' mesh has 1,458 wavevectors, and a listed mode's share of the heat is that of all its equivalent wavevectors together. The modes nearest Γ also stand for the longer waves that the mesh misses, so their shares, and those of the lowest frequencies, depend on the mesh. The four-phonon rates are sampled at random, so the lifetime and share of a mode that is scattered mostly that way can be far off.", "Tunnelling between branches is in the conductivity, and is left out of the shares of the heat and of the medians.", "The grains' walls are taken to scatter every phonon. The values by axis within one grain have the bulk crystal's tunnelling.", "Wavevectors q are in the reciprocal axes of the conventional cell.", "The values leave out spin–orbit coupling.", "The remaining notes are on the crystal's structure and ground state.", "r²SCAN+rVV10 puts Cu's and Ag's filled d levels too high, so such a compound's gap is typically 0.6 to 1.1 eV too narrow, and can close."], "values": {"conductivity_W_per_m_K": 5.9, "conductivity_by_axis_W_per_m_K": {"a": 5.9, "b": 5.3, "c": 6.3}, "principal_conductivities_W_per_m_K": [5.3, 5.9, 6.6], "isotopically_pure_conductivity_W_per_m_K": 6.0, "conductivity_in_100_nm_grains_W_per_m_K": 2.8, "conductivity_by_axis_within_one_100_nm_grain_W_per_m_K": {"a": 2.7, "b": 2.6, "c": 2.7}, "frequency_below_which_heat_is_carried_in_100_nm_grains_cm-1": {"50%": 41, "90%": 84}, "percent_of_heat_by_the_lowest_three_branches_in_100_nm_grains": 71, "lattice_thermal_diffusivity_mm2_per_s": 3.8, "isochoric_heat_capacity_MJ_per_m3_K": 1.56, "heat_carriers": {"median_free_path_nm": 130, "median_speed_km_per_s": 1.9, "median_lifetime_ps": 53, "percent_of_heat_capacity_that_carries_half_the_heat": 0.6}, "frequency_below_which_heat_is_carried_cm-1": {"50%": 32, "90%": 61}, "percent_of_heat_by_frequency_cm-1": {"0 to 20": 25, "20 to 30": 22, "30 to 40": 21, "40 to 50": 16, "50 to 60": 6, "60 to 70": 4, "70 to 80": 2, "80 to 90": 1, "over 90": 4}, "percent_of_heat_by_branch": {"1": 33, "2": 28, "3": 24, "4": 2, "5": 3, "6": 2, "7 to 24": 7}, "modes_that_carry_the_most_heat": [{"branch": 3, "at": "q = (1/9, 1/9, 0)", "equivalent_wavevectors": 4, "frequency_cm-1": 29, "speed_km_per_s": 4.0, "lifetime_ps": 110, "percent_of_heat": 2.6}, {"branch": 3, "at": "q = (0, 1/9, 0)", "equivalent_wavevectors": 2, "frequency_cm-1": 18, "speed_km_per_s": 4.0, "lifetime_ps": 180, "percent_of_heat": 2.2}, {"branch": 3, "at": "q = (1/9, 1/9, −1/9)", "equivalent_wavevectors": 4, "frequency_cm-1": 29, "speed_km_per_s": 3.9, "lifetime_ps": 89, "percent_of_heat": 2.1}, {"branch": 3, "at": "q = (1/9, 0, −1/9)", "equivalent_wavevectors": 2, "frequency_cm-1": 24, "speed_km_per_s": 4.3, "lifetime_ps": 120, "percent_of_heat": 2.0}, {"branch": 1, "at": "q = (1/9, 1/9, 0)", "equivalent_wavevectors": 4, "frequency_cm-1": 13, "speed_km_per_s": 2.4, "lifetime_ps": 220, "percent_of_heat": 1.9}, {"branch": 3, "at": "q = (0, 1/9, 1/9)", "equivalent_wavevectors": 4, "frequency_cm-1": 33, "speed_km_per_s": 4.0, "lifetime_ps": 69, "percent_of_heat": 1.7}, {"branch": 2, "at": "q = (1/9, 0, −1/9)", "equivalent_wavevectors": 2, "frequency_cm-1": 10, "speed_km_per_s": 1.9, "lifetime_ps": 490, "percent_of_heat": 1.7}, {"branch": 1, "at": "q = (1/9, 1/9, −1/9)", "equivalent_wavevectors": 4, "frequency_cm-1": 13, "speed_km_per_s": 2.4, "lifetime_ps": 200, "percent_of_heat": 1.7}], "heat_capacity_weighted_anharmonic_linewidth_percent_of_frequency": 1.6, "cubic_forces_at_classical_thermal_displacements_percent_of_harmonic": 23, "four_phonon_percent_of_heat_carrying_phonons_scattering": 17, "tunnelling_percent_of_conductivity": 1}, "structure": {"cell": {"a": 8.259, "b": 8.261, "c": 7.165, "beta": 125.06}, "sites": [["Cu", "4a", 0, 0.0969, 0], ["In", "4a", 0.0433, 0.3608, 0.5004], ["Te", "4a", 0.379, 0.1437, 0.2488], ["S", "4a", 0.4136, 0.3882, 0.7514]], "relaxed_in": "r²SCAN+rVV10", "starting_structure": "a calculated one from the Open Quantum Materials Database"}, "ground_state": {"method": "r²SCAN+rVV10", "program": "dft", "energy_above_hull_meV_per_atom": 23, "magnetic_order": "none"}, "notes_on_the_results": {"notes": ["The direction of the lowest principal value lies along b.", "The conductivity would be 22% higher without four-phonon scattering, and 1% lower in the relaxation-time approximation.", "Our own correction for the longest sound waves, which phono3py's mesh samples poorly, gives 13% of the conductivity.", "By the fitted force constants, the lowest optical mode at Γ is 59 cm⁻¹, moving the atoms mostly along b, with 36% of its kinetic energy on In, 36% on Te and 25% on Cu; and the lowest mode of the waves that double the cell, at q = (1, 0, 1/2), is 41 cm⁻¹, with 44% of its kinetic energy on In, 41% on Te and 11% on Cu.", "A separate calculation of its harmonic spectrum, by frozen waves, found no imaginary mode at its own wavevectors."]}, "run_times": {"this_property": ["Drawing of randomly displaced supercells: 2 s on 4 vCPUs (AMD EPYC).", "r²SCAN+rVV10 single point, 182 runs: from 17 s (24 atoms, 32 k-points) to 79 s (40 atoms, 60 k-points) on 16 vCPUs (AMD EPYC), summing to 84 min.", "r²SCAN DFPT permittivity and Born charges with their ground state (8 atoms, 200 k-points, further k-points of its own for the field's response): 1.7 min on 16 vCPUs (AMD EPYC).", "phono3py and FourPhonon, phonon Boltzmann transport with three-phonon scattering and randomly sampled four-phonon processes, after a fit of force constants to given forces (8 atoms, 1,458 three-phonon q-points): 3.9 min on 16 vCPUs (AMD EPYC).", "Together these used 24 vCPU-hours."]}}